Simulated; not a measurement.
{"formula": "Bi12TiO20", "space_group": "I23", "property": "the band gap as a Kohn–Sham gap plus an explicit derivative discontinuity", "method": {"name": "the GLLB-SC potential, starting from the crystal as relaxed in r²SCAN", "program": "GPAW 26.7.0", "run_in": "GLLB-SC", "in_general": "Kuisma and colleagues' potential (2010) models exact exchange, and jumps when an electron is added. It runs self-consistently on the ground state's structure, in any antiferromagnetic order, without spin–orbit coupling. Against measured gaps (Tran and Blaha's list, 2017), at measured cells, ours err by 0.35 eV without bias for 29 common s–p semiconductors. They average 0.8 eV too high for 19 wide-gap insulators, and 0.9 too low for four copper(I) compounds. GPAW gives the levels and the discontinuity, and our own scripts find the band edges. Any check in JDFTx uses pseudopotentials from an atomic solver of our own, since it can't read GPAW's files."}, "values": {"band_gap_in_GLLB-SC_in_eV": 4.51, "excess_of_the_least_direct_gap_over_the_band_gap_in_GLLB-SC_in_eV": 0.34}, "structure": {"cell": {"a": 10.217}, "sites": [["Bi", "24f", 0.0159, 0.1769, 0.3189], ["Ti", "2a", 0, 0, 0], ["O", "8c", 0.1932, 0.1932, 0.1932], ["O", "8c", 0.3967, 0.3967, 0.3967], ["O", "24f", 0.0125, 0.3667, 0.7478]], "relaxed_in": "r²SCAN", "starting_structure": "a calculated one from the Materials Project"}, "notes_on_the_results": {"notes": ["Band gap in GLLB-SC, by GPAW, on the structure that r²SCAN gave: 4.51 eV, indirect, from Γ to H. The least direct gap is 4.84 eV, at a point near k = (0.6, 0, 0). Here k is in the reciprocal axes of the conventional cell.", "The Kohn–Sham levels lie 3.26 eV apart, and the derivative discontinuity raises the empty ones by 1.25 eV.", "Band gap in r²SCAN itself, by our DFT code in the ground state: 2.86 eV, indirect, from Γ to H."]}, "run_times": {"this_calculation": ["GPAW, GLLB-SC ground state and band-edge search (33 atoms, 3×3×3 k-mesh): 51 min on 16 vCPUs (Intel Xeon)."]}}